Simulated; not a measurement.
{"formula": "Sc3Pd4Zn4", "space_group": "Immm", "property": "Bader charges", "method": {"name": "r²SCAN, with Bader's analysis of the density", "program": "our DFT code", "known_error": "In our tests on over 100 crystals, our DFT code's and VASP's mean charges of an element differed by 0.01 e in the median, and by about 0.3 e at most, in perchlorates, where our DFT code's match a calculation with all the electrons."}, "notes": ["Sites are numbered by element in the order of the structure's list, and are given only where an element's atoms differ by 0.05 e or more.", "A Bader charge is not an oxidation state: in a salt it's usually smaller, and in an alloy it also counts how the atoms share the space.", "Our own script averages the atoms' charges, and gives any maximum of the density on a bond between two like atoms of a non-metal or metalloid to those atoms.", "Electrons between the atoms, as in an electride, count as an atom's unless the density has a maximum there."], "structure": {"cell": {"a": 3.687, "b": 7.456, "c": 13.749}, "sites": [["Sc", "2a", 0, 0, 0], ["Sc", "4j", 0.5, 0, 0.3783], ["Pd", "4h", 0, 0.1905, 0.5], ["Pd", "4i", 0, 0, 0.2221], ["Zn", "8l", 0, 0.2935, 0.3271]], "relaxed_in": "r²SCAN", "starting_structure": "a calculated one from the Alexandria database"}, "values": {"mean_charges_e": {"Sc": 1.64, "Pd": -1.27, "Zn": 0.04}, "charges_of_unlike_sites_e": {"Pd1": -1.43, "Pd2": -1.11}, "mean_basin_volumes_Å3": {"Sc": 11.7, "Pd": 23.3, "Zn": 15.2}}, "ground_state": {"method": "r²SCAN", "program": "our DFT code", "energy_above_hull_meV_per_atom": 101, "magnetic_order": "none"}, "run_times": {"this_property": ["Our DFT code, r²SCAN single point with Bader charges (11 atoms, 540 k-points): 14 s on 16 vCPUs (Intel Xeon)."]}}